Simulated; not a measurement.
{"formula": "Cu2InAlTe4", "space_group": "I-42m", "property": "point defect", "of": {"defect": "N on Te's site"}, "method": {"name": "HSE06 supercell at one k-point, with the atoms held where r²SCAN+rVV10 left them after a search in PBEsol, and corrected for its size", "program": "VASP 6.6.1, with our DFT code for the band gap and the permittivities, and pydefect 0.10.1 for the correction"}, "notes": ["Charges from +1 to −1 were calculated, in a supercell of 48 atoms whose images lie 11.4 Å apart. There, at one mean-value k-point, away from Γ, VASP relaxed eight defect structures with PBEsol, and then, with r²SCAN+rVV10, the best at each charge that the defect held. A relaxation stops, often at its first step in the second functional, once it is predicted to gain under 4 meV more in the first or 8 meV in the second, and that gain is counted. One that runs out of steps may have up to 50 meV left. The size correction (after Kumagai and Oba) uses a static permittivity of 11.5 to 12.0 by axis.", "Only the nearest neighbours are listed, so longer bonds may be left out.", "A shallow level's depth isn't the hybrid's own, since the model takes its mass and permittivity from the study in r²SCAN.", "The remaining notes are on the crystal's structure and ground state.", "r²SCAN+rVV10 puts Cu's and Ag's filled d levels too high, so such a compound's gap is typically 0.6 to 1.1 eV too narrow, and can close.", "With spin–orbit coupling a gap in r²SCAN+rVV10 is usually too narrow, so it needn't be nearer the real one than the gap without."], "caution": "Some of these results are doubtful; see the notes after them.", "structure": {"cell": {"a": 6.1, "c": 12.197}, "sites": [["Cu", "4d", 0, 0.5, 0.25], ["In", "2a", 0, 0, 0], ["Al", "2b", 0, 0, 0.5], ["Te", "8i", 0.2372, 0.2372, 0.3638]], "relaxed_in": "r²SCAN+rVV10", "starting_structure": "a calculated one from the Alexandria database"}, "values": {"host_band_gap_eV": 1.19, "stable_charges": [0, -1], "transition_levels": [{"charges": "0/-1", "above_valence_band_eV": 0.05, "below_conduction_band_eV": 1.15, "kind": "shallow acceptor"}]}, "ground_state": {"method": "r²SCAN+rVV10", "program": "our DFT code", "energy_above_hull_meV_per_atom": 3, "magnetic_order": "none"}, "notes_on_the_results": {"notes": ["VASP then ran HSE06 on two of the defect's structures and on the perfect cell, with the atoms held. Those are the states that were stable in r²SCAN or might become so, and the hybrid hasn't tested any other charge. The valence-band top is the perfect cell's highest level, moved by r²SCAN's step from its k-point to the true top, and the gap of 1.2 eV is HSE06's by our DFT code. These values leave out spin–orbit coupling, which narrows the ground state's gap by 0.16 eV.", "As the Fermi level rises through the gap, the defect's charge goes from 0 to −1. (0/−1) is shallow: no deeper state of its hole was found, and a hydrogen-like model with a calculated band mass of 0.48 free-electron masses binds it by roughly 0.046 eV. No positive state was found to be stable in the gap.", "Counting from the valence-band top, the study from r²SCAN+rVV10's energies, in the same gap, has (0/−1) shallow, about 0.046 eV from the valence-band top by a hydrogen-like model.", "At a charge of −1, it has 1 Al at 1.84 Å, 2 Cu at 1.96 Å and 1 In at 2.18 Å, where Te had 2 Cu at 2.57 Å, 1 Al at 2.64 Å and 1 In at 2.81 Å, and lies 0.3 Å off the site, and 2 Cu atoms have moved 0.8 Å towards the defect's site.", "In HSE06 some of the charge is in a band at a charge of 0, so that state is left out.", "These further numbers aren't settled. A state at a charge of 0 isn't counted, since some of the charge is in a band. If it is counted, then by HSE06's own states, at 0 and −1, (0/−1) lies 0.09 eV above the valence-band top. The energy of so spread a hole depends on the cell. At its one k-point, the perfect crystal's highest filled level lies 0.12 eV below the valence-band top, and the hole gains up to 0.10 eV by exchange with itself."], "on_the_method": {"known_error": "Only two deep acceptors' levels were checked, which were 0.06 and 0.13 eV deeper than measured."}}, "run_times": {"this_property": ["Our DFT code, r²SCAN single point, 2 runs (8 atoms): 9 s (75 k-points) and 13 s (200 k-points) on 4 vCPUs (AMD EPYC).", "Our DFT code, r²SCAN single point with band energies, 3 runs (8 atoms): from 9 s (5×5×5 k-mesh, bands at 7 k-points) to 28 s (5×5×5 k-mesh, bands at 70 k-points) on 4 vCPUs, summing to 46 s.", "Our DFT code, HSE06 single point with band energies (8 atoms, 75 k-points, bands at 2 k-points): 67 s on 16 vCPUs (AMD EPYC).", "Our DFT code, r²SCAN DFPT Γ-point phonons, permittivity and Born charges with their ground state (8 atoms, 200 k-points, further k-points of its own for the field's response): 75 s on 16 vCPUs (AMD EPYC).", "pydefect, finite-size charge corrections, 8 runs: 2 to 3 s each on 4 vCPUs (AMD EPYC), summing to 19 s.", "Its runs, timed or not, include those on the perfect crystal, and the semilocal search for the defect's structures."]}}